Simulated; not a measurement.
{"formula": "Mg2P2O7", "space_group": "C2/m", "property": "band gap under pressure", "method": {"name": "r²SCAN, from cells of slightly less and more volume with the shape and atoms relaxed, at 0 K", "program": "dft", "known_error": "In our tests of r²SCAN on nine mostly stiff crystals without moments, the gap's dE/d ln V was on average 1.0 eV from the measured one and its dE/dP 7 meV per GPa, though a soft crystal's error per GPa can be many times that."}, "notes": ["The remaining notes are on the crystal's structure and ground state.", "The gap in r²SCAN is typically 20 to 30% too narrow, by our tests."], "values": {"gap_slope_with_pressure_meV_per_GPa": 58.5, "gap_slope_with_log_volume_eV": -7.5, "least_direct_gap_slope_with_log_volume_eV": -5.93, "hydrostatic_bulk_modulus_GPa": 128}, "structure": {"cell": {"a": 6.462, "b": 8.288, "c": 4.507, "beta": 103.67}, "sites": [["Mg", "4g", 0, 0.3121, 0], ["P", "4i", 0.2198, 0, 0.4065], ["O", "2c", 0, 0, 0.5], ["O", "4i", 0.3812, 0, 0.7131], ["O", "8j", 0.2264, 0.1524, 0.2203]], "relaxed_in": "r²SCAN", "starting_structure": "a calculated one from the Materials Project"}, "ground_state": {"method": "r²SCAN", "program": "dft", "energy_above_hull_meV_per_atom": 0, "band_gap_eV": 6.33, "magnetic_order": "none"}, "notes_on_the_results": {"notes": ["With 2% less and more volume (steps of 0.02 in ln V), and the shape and atoms relaxed, the pressure changes by +2.69 and −2.44 GPa, which is a bulk modulus of 128 GPa. Each 1% of volume changes a by 0.38%, b by 0.38% and c by 0.29%, and the angles too.", "The r²SCAN gap changes by +149 meV when squeezed and by −151 meV when stretched, so dE/d ln V is −7.50 eV and dE/dP is 58.5 meV per GPa.", "The least direct gap changes by +117 meV when squeezed and by −120 meV when stretched, so its dE/d ln V is −5.93 eV and its dE/dP is 46.2 meV per GPa."]}, "run_times": {"this_property": ["r²SCAN relaxation in a fixed cell, 7 runs (11 atoms, 324 k-points): from 16 s (2 steps) to 30 s (5 steps) on 16 vCPUs, summing to 2.5 min.", "r²SCAN single point with band energies, 3 runs (11 atoms, 80 k-points): from 6 s (bands at 92 k-points) to 6 s (bands at 73 k-points) on 4 vCPUs (AMD EPYC), summing to 18 s.", "Together these used 41 vCPU-minutes."]}}